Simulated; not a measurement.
{"formula": "RbIn2PuBr6", "space_group": "R3", "property": "electric field gradients and quadrupole couplings", "method": {"name": "r²SCAN+U (U = 1 eV on Pu)", "program": "dft", "known_error": "In our tests on 74 crystals, none a known magnet or with a U, 83 quadrupole couplings lay typically 10% from the measured ones, but small ones can be far off, and in four salts with nearly degenerate d orbitals Fe's Mössbauer splittings were mostly 1.6 to 3 times too large."}, "notes": ["The gradients are for atoms at rest. Vzz is the tensor's principal value of largest size. A coupling is the size of eQVzz/h, for the isotope's tabulated quadrupole moment Q (Stone, IAEA, INDC(NDS)-0833, 2021). A site's number counts its element's sites in the structure's order.", "Spin–orbit coupling is left out, which can move the gradients at and beside In and Pu. In our tests it moved some heavy elements' by next to nothing, and Bi's in Bi₂Se₃ by over half.", "The remaining notes are on the crystal's structure and ground state.", "r²SCAN+U can choose the wrong magnetic order, or give one to a crystal that really has none."], "caution": "Some of these results are doubtful; see the notes after them.", "structure": {"cell": {"a": 8.281, "c": 20.549}, "sites": [["Rb", "3a", 0, 0, 0], ["In", "3a", 0, 0, 0.2085], ["In", "3a", 0, 0, 0.7207], ["Pu", "3a", 0, 0, 0.515], ["Br", "9b", 0.0653, 0.348, 0.1089], ["Br", "9b", 0.0706, 0.6778, 0.2736]], "relaxed_in": "r²SCAN+U (U = 1 eV on Pu)", "starting_structure": "a calculated one from the Alexandria database"}, "values": {"sites": {"Rb": {"Vzz_1e21_V_per_m2": 1.97, "asymmetry": 0.26, "isotope": "87Rb", "quadrupole_coupling_size_MHz": 6.35, "highest_NQR_line_MHz": 3.21}, "In1": {"Vzz_1e21_V_per_m2": 1.22, "asymmetry": 0.06, "isotope": "115In", "quadrupole_coupling_size_MHz": 22.8, "highest_NQR_line_MHz": 3.8}, "In2": {"Vzz_1e21_V_per_m2": -1.81, "asymmetry": 0.08, "isotope": "115In", "quadrupole_coupling_size_MHz": 33.7, "highest_NQR_line_MHz": 5.61}, "Pu": {"Vzz_1e21_V_per_m2": null}, "Br1": {"Vzz_1e21_V_per_m2": 7.21, "asymmetry": 0.83, "isotope": "79Br", "quadrupole_coupling_size_MHz": 53.8, "highest_NQR_line_MHz": 29.8}, "Br2": {"Vzz_1e21_V_per_m2": -7.47, "asymmetry": 0.46, "isotope": "79Br", "quadrupole_coupling_size_MHz": 55.8, "highest_NQR_line_MHz": 28.9}}}, "ground_state": {"method": "r²SCAN+U", "program": "dft", "energy_above_hull_meV_per_atom": 37, "magnetic_order": "ferromagnetic", "kind_of_order_is_decided_in_this_method": false}, "notes_on_the_results": {"notes": ["In 10²¹ V/m², Vzz comes out as +6.12 (asymmetry 0.78) at Pu. That isn't given as a value, since the f shell may be partly filled, and this calculation can't be relied on for which of its orbitals are filled.", "By Löwdin's projections, Br1's p orbital along the axis of Vzz holds 1.76 electrons, and the two across it 1.83 each on average; Br2's p orbital along the axis of Vzz holds 1.87 electrons, and the two across it 1.78 each on average. These counts move charge from anions to cations, so they compare only between sites with like neighbours, and to about 0.03 electron. In our tests an imbalance of under 0.2 electron followed the gradient poorly.", "The gradients are those of the magnetic state, whose order, uneven filling of the orbitals or slight distortion can give a site a gradient or an asymmetry that the structure's symmetry forbids. Where it makes a site's atoms differ, the largest is given. Vzz runs from −5.72 to +7.21 at Br1 and from −7.47 to −6.80 at Br2. An NQR line leaves out the hyperfine field of that order, which would split it.", "Where the asymmetry is near 1, Vzz's sign and axis say little.", "The remaining notes are on the crystal's structure and ground state.", "The ground state's moments on plutonium are the spins alone, without the orbital moments that spin–orbit coupling brings. The real moments on plutonium, and their order, may be quite different, or they may vanish.", "The magnetic order is undecided, since the lowest states are too close to rank with confidence. The spins lie 8.2 Å or more apart and hardly couple, so they would be paramagnetic at all but the lowest temperatures.", "The gap depends on the order: in r²SCAN+U and on the same k-points, another state, with opposed spins and no net moment, has a gap that is 0.06 eV wider.", "An order of the f orbitals strains the crystal by up to 0.9% and shifts atoms by up to 0.05 Å, which is averaged out in the structure that is given.", "The electrons with a U may settle in several states, and this is the lowest that a search found in this cell."]}, "run_times": {"this_property": ["r²SCAN+U single point with electric field gradients (10 atoms, 144 k-points, spin-polarised): 78 s on 16 vCPUs (AMD EPYC).", "r²SCAN+U single point (10 atoms, 144 k-points, spin-polarised): 2.6 min on 16 vCPUs (Intel Xeon).", "Together these used 63 vCPU-minutes."]}}